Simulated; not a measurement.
{"material": "Ca(111) on TiAl-ended Ti₃AlN(111) (antiperovskite structure)", "family": "metal films on conducting carbides and nitrides", "design": {"metal": "Ca(111)", "substrate": "Ti3AlN(111):TiAl"}, "interface": "Ca(111) on TiAl-ended Ti₃AlN(111) (antiperovskite structure)", "metal_structure": "fcc", "model": "A clean film on a clean face, at 0 K. It is strained to a common cell with at least six of its atoms to a layer, and never to a smaller one or a multiple of that, even where the two lattices match, so it usually meets the face at many different sites. The work of adhesion is the work to part them, or twice the metal's surface energy if that is less. The contact angle follows from it by the Young–Dupré equation.", "method": "r²SCAN+rVV10 with PAW at 450 eV, in the DFT code. The learned potential PET-MAD searched for the face's reconstruction and the film's placing, and DFT relaxed the lowest that it found, with the ceramic's lower half held and the film's outer layers rigid. There is no dipole correction. Each material's crystal and surface energy, and an insulator's band edges, were calculated once beforehand, and aren't among this design's timed runs.", "check_against_measurements": {"summary": "The work of adhesion was compared with published wetting, mostly read at second hand (Samsonov 1980, Xiao 1996, Nicholas 1998, Frage 2002, and others). Nearly all is of liquid drops, whose works were divided by 0.78, the median ratio of the liquids' measured tensions to the calculated surface energies. Only six pairs on these crystals were scored, too few for a verdict. Changes between Ag, Cu, Co and Ni on TiN were 0.89 J/m² off, against 1.68 for predicting none. The one change of substrate was 2.7 J/m² off, against a single doubtful angle for Co on ZrN, so the least change is supported only for a change of metal. On TiN and TiC, Ag, Cu, Co and Sn came out 0.5 to 1.2 J/m² too high. Pairs that reacted in the laboratory or were disputed were left out, though some are allowed here, such as Co on TiC. The angle was not scored, and the height is unchecked. Those six are all on the rock salt structure. Two that were found later, Cu on Mo₂C and Ag on Ti₂SnC, were missed by 0.1 and 0.2 J/m². The second was calculated to wet fully, so its value is just twice silver's surface energy. The other structures are unchecked, as are films of Sb, Bi and compounds.", "properties": {"work of adhesion": {"bar": "missed, with an error in a change of 1.30 J/m² where at most 0.45 was allowed, on 4 independent changes where 8 were needed", "least_change_taken_as_resolved": "1.5 J/m²"}}}, "warnings": ["This face's ending names its highest atoms, or an ionic crystal's highest cation, which needn't make up its whole outer plane."], "work_of_adhesion_J_per_m2": 1.12, "work_to_part_J_per_m2": 2.25, "work_to_part_before_sides_relax_J_per_m2": 2.31, "work_to_part_by_PET_MAD_J_per_m2": 1.73, "given_back_as_sides_relax_J_per_m2": {"film": 0.01, "ceramic": 0.04}, "contact_angle_degrees": 0, "metal_surface_energy_J_per_m2": 0.56, "ceramic_surface_energy_mean_of_both_faces_J_per_m2": 2.46, "first_layer_above_highest_ceramic_atom_angstrom": 2.67, "first_layer_to_nearest_ceramic_atom": {"Ca–Ti": {"least_angstrom": 3.04, "mean_angstrom": 3.24, "film_atoms": 9, "film_atoms_near_the_least": 7, "near_means_within_angstrom": 0.35}, "Ca–Al": {"least_angstrom": 3.01, "mean_angstrom": 3.49, "film_atoms": 9, "film_atoms_near_the_least": 3, "near_means_within_angstrom": 0.35}, "Ca–N": {"least_angstrom": 4.15, "mean_angstrom": 4.55, "film_atoms": 9, "film_atoms_near_the_least": 4, "near_means_within_angstrom": 0.35}}, "in_the_top_angstrom_of_a_cell_of_the_bare_face": "1 Al and 3 Ti", "area_angstrom2": 116.7, "film_principal_strains": [-0.0136, -0.0136], "angle_as_laid_between_film_shortest_in_plane_bond_and_face_shortest_repeat_degrees": 0.0, "k_mesh": [3, 3, 1], "crystals": ["Ti₃AlN is indexed in Pm-3m, with a = 4.105 Å, as DFT relaxed it. It started from the Materials Project's entry mp-10675, which PET-MAD relaxed first."], "structure_relaxed_by_PET_MAD": {"cell_angstrom": [[11.61, 0.0, 0.0], [-5.805, 10.054, 0.0], [0.0, 0.0, 31.615]], "elements": ["Ti", "Ti", "Ti", "Ti", "Ti", "Ti", "Ti", "Ti", "Ti", "Ti", "Ti", "Ti", "Al", "Al", "Al", "Al", "N", "N", "N", "N", "Ti", "Ti", "Ti", "Ti", "Ti", "Ti", "Ti", "Ti", "Ti", "Ti", "Ti", "Ti", "Al", "Al", "Al", "Al", "N", "N", "N", "N", "Ti", "Ti", "Ti", "Ti", "Ti", "Ti", "Ti", "Ti", "Ti", "Ti", "Ti", "Ti", "Al", "Al", "Al", "Al", "N", "N", "N", "N", "Ti", "Ti", "Ti", "Ti", "Ti", "Ti", "Ti", "Ti", "Ti", "Ti", "Ti", "Ti", "Al", "Al", "Al", "Al", "N", "N", "N", "N", "Ca", "Ca", "Ca", "Ca", "Ca", "Ca", "Ca", "Ca", "Ca", "Ca", "Ca", "Ca", "Ca", "Ca", "Ca", "Ca", "Ca", "Ca", "Ca", "Ca", "Ca", "Ca", "Ca", "Ca", "Ca", "Ca", "Ca", "Ca", "Ca", "Ca", "Ca", "Ca", "Ca", "Ca", "Ca", "Ca"], "positions_angstrom": [[0.005, 8.386, 13.614], [2.878, 3.336, 13.518], [5.809, 8.432, 13.387], [8.733, 3.339, 13.493], [1.47, 5.849, 13.585], [4.335, 0.817, 13.521], [7.264, 5.892, 13.54], [10.208, 0.806, 13.324], [-1.46, 5.842, 13.597], [1.403, 0.804, 13.358], [4.353, 5.886, 13.536], [7.281, 0.809, 13.5], [-2.947, 8.408, 13.561], [-0.001, 3.285, 13.514], [2.958, 8.409, 13.541], [5.815, 3.34, 13.647], [-0.001, 6.705, 12.419], [2.922, 1.682, 12.318], [5.808, 6.681, 12.333], [8.686, 1.683, 12.299], [-2.891, 10.05, 11.147], [0.002, 5.04, 11.196], [2.897, 10.05, 11.132], [5.81, 5.006, 11.186], [-1.445, 7.536, 11.201], [1.461, 2.511, 11.134], [4.358, 7.53, 11.148], [7.236, 2.518, 11.161], [-4.348, 7.529, 11.155], [-1.457, 2.513, 11.126], [1.446, 7.534, 11.202], [4.375, 2.516, 11.178], [11.618, -0.008, 11.079], [8.716, 5.032, 11.181], [5.807, -0.011, 11.18], [2.903, 5.029, 11.184], [-2.89, 8.368, 9.968], [0.004, 3.368, 9.966], [2.892, 8.364, 9.967], [5.802, 3.355, 9.961], [-2.902, 6.703, 8.767], [0.0, 1.676, 8.767], [2.902, 6.703, 8.767], [5.805, 1.676, 8.767], [-4.354, 9.216, 8.767], [-1.451, 4.189, 8.767], [1.451, 9.216, 8.767], [4.354, 4.189, 8.767], [-1.451, 9.216, 8.767], [1.451, 4.189, 8.767], [4.354, 9.216, 8.767], [7.256, 4.189, 8.767], [-0.0, 6.703, 8.767], [2.902, 1.676, 8.767], [5.805, 6.703, 8.767], [8.707, 1.676, 8.767], [11.608, 0.002, 7.55], [8.706, 5.029, 7.55], [5.803, 0.002, 7.55], [2.901, 5.029, 7.55], [-0.002, 8.417, 6.321], [2.9, 3.389, 6.321], [5.803, 8.417, 6.321], [8.705, 3.389, 6.321], [1.477, 5.852, 6.323], [4.38, 0.824, 6.323], [7.282, 5.852, 6.323], [10.185, 0.824, 6.323], [-1.483, 5.851, 6.322], [1.419, 0.824, 6.322], [4.322, 5.851, 6.322], [7.224, 0.824, 6.322], [-2.904, 8.381, 6.433], [-0.002, 3.354, 6.433], [2.901, 8.381, 6.433], [5.803, 3.354, 6.433], [-0.003, 6.707, 5.5], [2.899, 1.68, 5.5], [5.802, 6.707, 5.5], [8.704, 1.68, 5.5], [3.955, 17.747, 16.388], [7.814, 11.069, 16.315], [11.677, 17.753, 16.348], [5.866, 14.475, 16.345], [15.545, 11.047, 16.276], [7.762, 17.752, 16.368], [13.579, 14.397, 16.401], [11.669, 11.082, 16.394], [9.775, 14.404, 16.4], [5.868, 18.791, 19.693], [9.746, 12.094, 19.662], [2.001, 18.805, 19.669], [7.797, 15.439, 19.677], [5.865, 12.097, 19.636], [9.735, 18.798, 19.66], [3.941, 15.454, 19.694], [13.607, 12.09, 19.653], [11.682, 15.446, 19.684], [13.608, 9.848, 22.912], [11.674, 13.2, 22.912], [9.738, 9.848, 22.912], [9.738, 16.551, 22.912], [7.804, 13.2, 22.912], [5.868, 9.848, 22.912], [5.868, 16.551, 22.912], [3.934, 13.2, 22.912], [1.999, 16.551, 22.912], [3.934, 17.668, 26.116], [7.804, 10.965, 26.116], [11.673, 17.668, 26.116], [5.868, 14.317, 26.116], [15.543, 10.965, 26.116], [7.804, 17.668, 26.116], [13.608, 14.317, 26.116], [11.673, 10.965, 26.116], [9.738, 14.317, 26.116]]}, "structure_relaxed_by_DFT": {"cell_angstrom": [[11.61, 0.0, 0.0], [-5.805, 10.054, 0.0], [0.0, 0.0, 31.615]], "elements": ["Ti", "Ti", "Ti", "Ti", "Ti", "Ti", "Ti", "Ti", "Ti", "Ti", "Ti", "Ti", "Al", "Al", "Al", "Al", "N", "N", "N", "N", "Ti", "Ti", "Ti", "Ti", "Ti", "Ti", "Ti", "Ti", "Ti", "Ti", "Ti", "Ti", "Al", "Al", "Al", "Al", "N", "N", "N", "N", "Ti", "Ti", "Ti", "Ti", "Ti", "Ti", "Ti", "Ti", "Ti", "Ti", "Ti", "Ti", "Al", "Al", "Al", "Al", "N", "N", "N", "N", "Ti", "Ti", "Ti", "Ti", "Ti", "Ti", "Ti", "Ti", "Ti", "Ti", "Ti", "Ti", "Al", "Al", "Al", "Al", "N", "N", "N", "N", "Ca", "Ca", "Ca", "Ca", "Ca", "Ca", "Ca", "Ca", "Ca", "Ca", "Ca", "Ca", "Ca", "Ca", "Ca", "Ca", "Ca", "Ca", "Ca", "Ca", "Ca", "Ca", "Ca", "Ca", "Ca", "Ca", "Ca", "Ca", "Ca", "Ca", "Ca", "Ca", "Ca", "Ca", "Ca", "Ca"], "positions_angstrom": [[0.001, 8.399, 13.524], [2.855, 3.366, 13.447], [5.803, 8.434, 13.354], [8.75, 3.367, 13.43], [1.473, 5.841, 13.497], [4.345, 0.789, 13.451], [7.294, 5.894, 13.466], [10.206, 0.809, 13.314], [-1.472, 5.841, 13.508], [1.401, 0.811, 13.331], [4.314, 5.89, 13.462], [7.265, 0.786, 13.435], [-2.946, 8.409, 13.572], [-0.007, 3.298, 13.511], [2.943, 8.409, 13.544], [5.809, 3.341, 13.667], [-0.004, 6.706, 12.382], [2.916, 1.681, 12.316], [5.805, 6.689, 12.329], [8.691, 1.682, 12.307], [-2.899, 10.057, 11.109], [-0.002, 5.039, 11.14], [2.897, 10.057, 11.101], [5.806, 5.014, 11.151], [-1.448, 7.539, 11.152], [1.459, 2.515, 11.104], [4.355, 7.533, 11.115], [7.241, 2.52, 11.138], [-4.356, 7.535, 11.117], [-1.46, 2.515, 11.098], [1.442, 7.538, 11.148], [4.366, 2.519, 11.144], [11.611, -0.005, 11.105], [8.71, 5.034, 11.191], [5.801, -0.01, 11.191], [2.898, 5.031, 11.194], [-2.894, 8.371, 9.956], [0.001, 3.364, 9.951], [2.892, 8.368, 9.954], [5.802, 3.355, 9.954], [-2.902, 6.703, 8.767], [0.0, 1.676, 8.767], [2.902, 6.703, 8.767], [5.805, 1.676, 8.767], [-4.354, 9.216, 8.767], [-1.451, 4.189, 8.767], [1.451, 9.216, 8.767], [4.354, 4.189, 8.767], [-1.451, 9.216, 8.767], [1.451, 4.189, 8.767], [4.354, 9.216, 8.767], [7.256, 4.189, 8.767], [0.0, 6.703, 8.767], [2.902, 1.676, 8.767], [5.805, 6.703, 8.767], [8.707, 1.676, 8.767], [11.608, 0.002, 7.55], [8.706, 5.029, 7.55], [5.803, 0.002, 7.55], [2.901, 5.029, 7.55], [-0.002, 8.417, 6.321], [2.9, 3.389, 6.321], [5.803, 8.417, 6.321], [8.705, 3.389, 6.321], [1.477, 5.852, 6.323], [4.38, 0.824, 6.323], [7.282, 5.852, 6.323], [10.185, 0.824, 6.323], [-1.483, 5.851, 6.322], [1.419, 0.824, 6.322], [4.322, 5.851, 6.322], [7.224, 0.824, 6.322], [-2.904, 8.381, 6.433], [-0.002, 3.354, 6.433], [2.901, 8.381, 6.433], [5.803, 3.354, 6.433], [-0.003, 6.707, 5.5], [2.899, 1.68, 5.5], [5.802, 6.707, 5.5], [8.704, 1.68, 5.5], [3.953, 17.715, 16.346], [7.809, 11.017, 16.336], [11.684, 17.745, 16.358], [5.874, 14.433, 16.318], [15.555, 11.016, 16.321], [7.771, 17.718, 16.329], [13.601, 14.383, 16.337], [11.671, 11.043, 16.339], [9.749, 14.39, 16.343], [5.871, 18.805, 19.632], [9.744, 12.106, 19.619], [2.006, 18.809, 19.641], [7.805, 15.455, 19.63], [5.871, 12.107, 19.625], [9.735, 18.806, 19.631], [3.942, 15.456, 19.631], [13.615, 12.102, 19.614], [11.687, 15.456, 19.614], [13.608, 9.857, 22.866], [11.673, 13.208, 22.866], [9.738, 9.857, 22.866], [9.738, 16.56, 22.866], [7.803, 13.208, 22.866], [5.868, 9.857, 22.866], [5.868, 16.56, 22.866], [3.933, 13.208, 22.866], [1.998, 16.56, 22.866], [3.933, 17.677, 26.069], [7.803, 10.974, 26.069], [11.673, 17.677, 26.069], [5.868, 14.325, 26.069], [15.543, 10.974, 26.069], [7.803, 17.677, 26.069], [13.608, 14.325, 26.069], [11.673, 10.974, 26.069], [9.738, 14.325, 26.069]]}, "work_of_adhesion_is_capped": "The calculated work to part is larger than the metal's own work of cohesion, so the work of adhesion is the latter. The work to part is the interface's, and a margin of under about 0.1 J/m² doesn't settle which would break first.", "run_times": ["search of a film's placings with PET-MAD (116 atoms): 62 s on 16 vCPUs (Intel Xeon).", "r²SCAN+rVV10 relaxation of a slab, 5 runs (36 to 116 atoms): 53 to 469 s each on 16 vCPUs (Intel Xeon)."]}